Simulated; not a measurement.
{"material": "amorphous SiO₂/largely crystalline HfO₂ with an oxide layer of 75% Ce and 25% Sr", "family": "dipole layers between amorphous silica and largely crystalline hafnia", "design": {"dopant": "Sr", "codopant": "Ce", "share": 75}, "added_cations_1e14_per_cm2": {"Ce": 5.44, "Sr": 1.81}, "method": "Learned potentials made this structure. NEP89 quenched the two films, and PET-MAD relaxed them, and then, with every mass set to 25 u, melted the middle of the stack at 5000 K, held it at 3200 K for 4.5 ps, cooled it to 1400 K in 9 ps and then to 100 K, and relaxed it. r²SCAN at 500 eV (PAW, Γ point, dipole correction) then relaxed it for up to 12 steps, towards 0.12 eV/Å. Atoms tagged 0 stayed where the potentials put them, and those tagged 2 moved as one body. The undoped stacks' and crystalline oxides' values were calculated beforehand in the DFT code, with the same PAW files. A threshold shift is the vacuum step of a blank, which is the same stack with a layer of HfO₂, less this stack's.", "check_against_measurements": "This method missed its check: for six elements, differences between mean shifts were 0.32 V off, where 0.25 was allowed and predicting no change gives 0.44. That supports a large change's direction, and not its size. The other quantities are unchecked. No measured shift was compared for Ce. Measured with Sr alone, in other stacks: the most negative of five caps of unknown dose (Kirsch et al., Applied Physics Letters, 2008), whose shifts were 0.25 to 0.6 V in size (Sivasubramani et al., VLSI Symposium 2007).", "limits": "There is no silicon channel, gate metal or fixed charge, and the layer was put at the interface by hand. The potentials have no explicit long-range electrostatics. PET-MAD's energies favour large dipoles more than r²SCAN's do, so it probably exaggerates differences between layers. The slab's free faces can set its gap. The melt's height is fixed by an assumed volume for each oxide, which the added thickness mostly repeats.", "note": "This is one small glass. Its step scatters from glass to glass by 0.6 to 1.2 V, depending on the layer, so only the mean of many is a prediction. A state's shares are as the DFT code divides it among the atoms, and another division would give other shares.", "zero_of_the_shifts": "The blank only adds HfO₂ to HfO₂, which should shift nothing, yet its vacuum step lies 0.26 ± 0.05 V from that of the stack with no layer, for an unknown cause. So the zero of these shifts is unsure by about that much, and those from the blank were mostly more negative than the measured ones.", "threshold_shift_of_all_cells_V": {"mean": -0.599, "standard_error": 0.063, "cells": 122, "mean_from_the_stack_with_no_layer": -0.347}, "r2SCAN": {"vacuum_step_hafnia_less_silica_eV": -1.653, "slab_gap_eV": 1.065, "highest_filled_state_shares": {"O": 0.95, "Si": 0.03, "Hf": 0.01, "Sr": 0.01, "Ce": 0.01}, "lowest_empty_state_shares": {"O": 0.03, "Si": 0.0, "Hf": 0.0, "Sr": 0.0, "Ce": 0.96}, "threshold_shift_V": 0.284, "largest_force_left_eV_per_angstrom": 0.049, "dopants": {"Ce": {"effective_coordination_number": 5.41, "oxygen_bond_angstrom": 2.257, "share_of_its_oxygens_on_Si": 0.37, "share_of_its_oxygens_on_Hf": 0.6}, "Sr": {"effective_coordination_number": 4.52, "oxygen_bond_angstrom": 2.521, "share_of_its_oxygens_on_Si": 0.7, "share_of_its_oxygens_on_Hf": 0.4}}, "Si_O_Si_bridges": 41, "oxygens_on_one_Si": 14, "O_O_bonds": 0}, "structure_from_the_learned_potentials": {"cell_angstrom": [10.5, 10.5, 29.0], "elements": "O O Si O O O O Si Si O O Si O O O Si O O Si Si Si O O Si O O O Si O O Si Si O O O O O Si Si O O O Si Si O O Si O O Si O O O O O O O O O Si O Si Si O O O O Si Si O O Si Hf O O O Hf Hf O O O Hf O Hf O Hf Hf O O Hf Hf O O O O Hf O O O O Hf Hf O Hf Hf O O O O O O O O O Hf Hf Hf Hf O O O O O Hf O O Hf O O O O Hf O O O Hf Hf O O O Hf O O O O Sr Ce O Ce O Ce O Ce O Ce O Ce O O O O O O O O Sr", "tags": "1000101110101100011011011111001100111011010100010001010111100101000010001122121211112122222221222112121221121122111212221221111111121222112212211111111111111111111111", "positions_angstrom": [[9.436, 0.746, 13.675], [0.514, 7.755, 7.813], [7.578, 5.099, 5.852], [5.448, 2.96, 7.206], [0.399, 9.591, 10.103], [6.96, 9.418, 5.635], [6.8, 10.089, 12.606], [0.326, 0.849, 12.83], [2.63, 0.557, 9.217], [1.35, 4.02, 5.267], [0.576, 2.277, 16.73], [0.034, 3.964, 6.252], [1.266, 1.432, 9.24], [1.327, 8.357, 15.967], [3.249, 5.728, 5.498], [6.077, 6.374, 8.105], [7.47, 6.648, 5.278], [9.746, 6.078, 9.446], [10.442, 0.635, 9.765], [3.808, 7.034, 6.262], [4.283, 4.178, 11.122], [10.118, 1.214, 11.272], [5.039, 7.69, 5.433], [6.04, 6.644, 15.367], [2.102, 7.819, 11.281], [5.44, 10.183, 10.413], [7.275, 1.626, 10.276], [6.563, 6.227, 11.231], [6.71, 7.757, 7.539], [0.316, 5.029, 7.443], [6.808, 0.271, 9.565], [6.503, 9.209, 11.309], [4.504, 6.445, 7.636], [2.979, 3.756, 7.339], [7.662, 9.444, 10.136], [2.755, 10.451, 10.759], [0.448, 5.792, 11.669], [4.164, 3.02, 8.163], [9.493, 5.478, 10.948], [6.243, 2.539, 13.025], [4.05, 3.232, 5.015], [1.862, 6.065, 9.38], [5.555, 2.891, 5.6], [1.6, 9.336, 11.226], [9.461, 0.794, 8.446], [3.743, 1.508, 8.571], [9.966, 0.881, 6.916], [5.673, 4.928, 11.64], [0.534, 10.145, 6.604], [2.902, 4.169, 5.747], [2.411, 9.718, 8.343], [6.3, 6.286, 9.65], [6.595, 4.036, 5.087], [6.863, 8.001, 15.69], [0.008, 2.388, 6.64], [9.768, 6.934, 14.913], [1.91, 6.694, 14.251], [3.106, 5.287, 11.484], [6.078, 7.708, 11.742], [0.559, 6.25, 8.454], [9.084, 4.483, 5.686], [0.748, 6.869, 15.4], [1.488, 8.949, 7.257], [4.427, 3.892, 9.508], [8.576, 0.774, 6.106], [6.12, 1.372, 5.424], [6.996, 5.216, 7.387], [7.029, 0.372, 6.36], [1.883, 6.221, 11.011], [2.605, 8.134, 6.371], [6.599, 0.377, 7.985], [6.583, 7.89, 5.914], [1.588, 2.116, 18.476], [3.172, 7.307, 18.24], [6.401, 5.669, 23.977], [1.482, 0.421, 22.171], [6.699, 5.61, 18.52], [2.593, 9.168, 22.453], [5.364, 2.12, 20.132], [9.259, 3.919, 21.973], [0.9, 9.812, 12.621], [4.09, 3.904, 19.853], [8.349, 0.858, 18.233], [9.263, 3.926, 19.901], [3.959, 2.171, 23.941], [4.596, 0.99, 16.386], [0.007, 0.417, 23.558], [4.012, 0.421, 21.977], [9.208, 2.17, 23.932], [2.596, 2.17, 22.462], [7.843, 5.668, 22.449], [9.206, 5.673, 23.928], [6.403, 9.164, 23.978], [8.065, 2.161, 20.362], [1.15, 2.169, 23.985], [5.258, 0.415, 23.562], [4.01, 3.918, 21.978], [8.649, 9.162, 20.054], [5.486, 9.243, 20.186], [6.729, 3.916, 22.17], [4.431, 7.548, 19.867], [5.256, 7.415, 23.555], [5.257, 0.562, 14.611], [5.257, 3.916, 23.563], [7.845, 2.167, 22.455], [8.072, 5.665, 20.335], [2.814, 5.658, 20.324], [1.48, 3.918, 22.172], [5.332, 5.678, 20.043], [8.331, 7.081, 18.178], [9.257, 7.417, 21.966], [6.729, 0.417, 22.168], [0.072, 2.416, 19.778], [6.644, 2.081, 16.493], [3.119, 8.32, 14.706], [0.004, 3.918, 23.561], [9.446, 7.249, 19.784], [2.593, 5.67, 22.455], [1.149, 5.671, 23.979], [9.261, 0.422, 21.97], [0.067, 5.387, 19.578], [4.007, 7.416, 21.971], [6.402, 2.165, 23.981], [4.355, 0.367, 19.887], [8.063, 3.887, 18.318], [6.46, 5.679, 14.124], [9.464, 0.563, 19.832], [5.67, 0.406, 18.116], [2.811, 2.179, 20.335], [6.252, 5.504, 16.54], [3.163, 0.855, 18.122], [0.004, 7.418, 23.553], [0.611, 0.168, 18.765], [1.476, 7.419, 22.161], [3.959, 9.166, 23.928], [7.843, 9.167, 22.447], [6.745, 2.22, 18.617], [1.361, 1.884, 13.404], [6.727, 7.418, 22.16], [1.151, 9.165, 23.978], [1.734, 5.876, 18.508], [9.208, 9.169, 23.923], [3.958, 5.671, 23.933], [2.918, 9.237, 20.174], [3.527, 9.707, 16.188], [1.901, 3.711, 14.948], [2.025, 9.206, 17.915], [5.838, 7.498, 18.317], [9.046, 1.512, 15.938], [8.166, 6.26, 11.558], [4.575, 0.79, 12.687], [8.568, 9.995, 16.091], [7.268, 9.018, 17.651], [8.315, 3.052, 14.591], [6.204, 3.641, 14.985], [1.116, 5.733, 16.563], [8.097, 2.318, 12.2], [4.063, 2.781, 15.674], [9.114, 3.93, 11.181], [3.592, 9.458, 13.168], [3.946, 2.792, 11.853], [2.554, 3.947, 18.363], [5.485, 3.844, 18.365], [0.638, 7.712, 18.841], [4.492, 7.058, 15.203], [8.516, 8.682, 14.005]]}, "structure_after_r2SCAN": {"cell_angstrom": [10.5, 10.5, 29.0], "elements": "O O Si O O O O Si Si O O Si O O O Si O O Si Si Si O O Si O O O Si O O Si Si O O O O O Si Si O O O Si Si O O Si O O Si O O O O O O O O O Si O Si Si O O O O Si Si O O Si Hf O O O Hf Hf O O O Hf O Hf O Hf Hf O O Hf Hf O O O O Hf O O O O Hf Hf O Hf Hf O O O O O O O O O Hf Hf Hf Hf O O O O O Hf O O Hf O O O O Hf O O O Hf Hf O O O Hf O O O O Sr Ce O Ce O Ce O Ce O Ce O Ce O O O O O O O O Sr", "tags": "1000101110101100011011011111001100111011010100010001010111100101000010001122121211112122222221222112121221121122111212221221111111121222112212211111111111111111111111", "positions_angstrom": [[9.451, 1.009, 13.637], [0.514, 7.755, 7.813], [7.578, 5.099, 5.852], [5.448, 2.96, 7.206], [0.411, 9.646, 10.143], [6.96, 9.418, 5.635], [6.822, 10.16, 12.591], [0.331, 1.02, 12.765], [2.612, 0.572, 9.188], [1.35, 4.02, 5.267], [0.47, 2.723, 16.488], [0.034, 3.964, 6.252], [1.258, 1.459, 9.189], [1.136, 8.643, 15.728], [3.249, 5.728, 5.498], [6.077, 6.374, 8.105], [7.47, 6.648, 5.278], [9.747, 6.127, 9.438], [10.448, 0.666, 9.746], [3.808, 7.034, 6.262], [4.276, 4.253, 11.096], [10.108, 1.305, 11.221], [5.039, 7.69, 5.433], [6.037, 7.059, 15.16], [2.082, 7.898, 11.28], [5.453, 10.253, 10.407], [7.228, 1.726, 10.236], [6.556, 6.29, 11.244], [6.71, 7.757, 7.539], [0.316, 5.029, 7.443], [6.815, 0.34, 9.558], [6.523, 9.285, 11.289], [4.504, 6.445, 7.636], [2.979, 3.756, 7.339], [7.699, 9.546, 10.145], [2.753, 10.538, 10.741], [0.46, 5.845, 11.666], [4.164, 3.02, 8.163], [9.501, 5.551, 10.937], [6.232, 2.567, 12.999], [4.05, 3.232, 5.015], [1.864, 6.095, 9.381], [5.555, 2.891, 5.6], [1.627, 9.432, 11.271], [9.461, 0.794, 8.446], [3.743, 1.508, 8.571], [9.966, 0.881, 6.916], [5.675, 4.964, 11.663], [0.534, 10.145, 6.604], [2.902, 4.169, 5.747], [2.411, 9.718, 8.343], [6.283, 6.262, 9.655], [6.595, 4.036, 5.087], [6.885, 8.386, 15.506], [0.008, 2.388, 6.64], [9.734, 7.068, 14.577], [1.929, 6.893, 14.156], [3.126, 5.385, 11.476], [6.053, 7.792, 11.65], [0.559, 6.25, 8.454], [9.084, 4.483, 5.686], [0.666, 7.11, 15.197], [1.488, 8.949, 7.257], [4.431, 3.915, 9.5], [8.576, 0.774, 6.106], [6.12, 1.372, 5.424], [6.996, 5.216, 7.387], [7.029, 0.372, 6.36], [1.885, 6.304, 11.001], [2.605, 8.134, 6.371], [6.599, 0.377, 7.985], [6.583, 7.89, 5.914], [1.448, 2.603, 18.276], [2.984, 7.78, 18.01], [6.218, 6.174, 23.754], [1.298, 0.926, 21.948], [6.543, 6.1, 18.3], [2.41, 9.673, 22.229], [5.187, 2.611, 19.898], [9.075, 4.424, 21.749], [0.864, 9.954, 12.636], [3.936, 4.398, 19.635], [8.197, 1.396, 18.008], [9.087, 4.43, 19.69], [3.775, 2.676, 23.718], [4.447, 1.397, 16.17], [-0.177, 0.922, 23.335], [3.828, 0.926, 21.754], [9.024, 2.675, 23.709], [2.412, 2.675, 22.238], [7.659, 6.173, 22.226], [9.022, 6.178, 23.705], [6.219, 9.669, 23.754], [7.881, 2.667, 20.139], [0.966, 2.674, 23.762], [5.074, 0.92, 23.338], [3.826, 4.423, 21.754], [8.49, 9.672, 19.786], [5.308, 9.726, 19.941], [6.545, 4.421, 21.947], [4.249, 8.031, 19.634], [5.073, 7.92, 23.332], [5.212, 0.585, 14.6], [5.073, 4.422, 23.339], [7.661, 2.672, 22.231], [7.882, 6.161, 20.109], [2.648, 6.16, 20.11], [1.296, 4.424, 21.948], [5.161, 6.169, 19.821], [8.164, 7.564, 17.971], [9.073, 7.922, 21.742], [6.546, 0.922, 21.944], [-0.104, 2.932, 19.526], [6.517, 2.555, 16.255], [3.018, 8.614, 14.6], [-0.179, 4.423, 23.337], [9.272, 7.742, 19.57], [2.409, 6.175, 22.232], [0.965, 6.176, 23.756], [9.077, 0.927, 21.747], [-0.11, 5.892, 19.402], [3.824, 7.921, 21.748], [6.218, 2.67, 23.758], [4.173, 0.853, 19.664], [7.905, 4.376, 18.099], [6.429, 6.144, 13.873], [9.293, 1.082, 19.611], [5.52, 0.889, 17.902], [2.632, 2.65, 20.114], [6.255, 5.886, 16.287], [3.007, 1.337, 17.885], [-0.18, 7.923, 23.329], [0.425, 0.68, 18.535], [1.292, 7.924, 21.937], [3.776, 9.671, 23.704], [7.659, 9.672, 22.224], [6.573, 2.73, 18.387], [1.374, 2.07, 13.269], [6.543, 7.923, 21.936], [0.967, 9.67, 23.754], [1.558, 6.345, 18.321], [9.025, 9.674, 23.699], [3.774, 6.176, 23.709], [2.74, 9.734, 19.931], [3.242, 10.143, 16.001], [1.837, 4.078, 14.572], [1.805, 9.668, 17.676], [5.651, 7.963, 18.06], [8.98, 1.949, 15.813], [8.163, 6.303, 11.535], [4.621, 0.909, 12.624], [8.533, 10.381, 16.022], [7.106, 9.494, 17.437], [8.288, 3.405, 14.35], [6.154, 4.065, 14.689], [0.963, 6.038, 16.417], [8.099, 2.425, 12.121], [4.012, 3.107, 15.252], [9.153, 3.995, 11.127], [3.49, 9.606, 13.0], [3.913, 2.902, 11.864], [2.415, 4.419, 18.173], [5.311, 4.344, 18.13], [0.45, 8.188, 18.604], [4.49, 7.483, 15.097], [8.645, 9.026, 13.962]]}, "run_times": ["melt and quench of 2 cells with the learned potential PET-MAD, 64 runs (166 atoms): 2,033 to 5,588 s each on 4 vCPUs (AMD EPYC, Intel Xeon).", "r²SCAN relaxation, 128 runs (166 atoms): 487 to 14,001 s each on 16 vCPUs (AMD EPYC, Intel Xeon).", "HSE06 single point, 4 runs (166 atoms): 531 to 1,068 s each on 16 vCPUs (AMD EPYC, Intel Xeon)."]}